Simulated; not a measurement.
{"subject": "A step of wet etching: the Si–F bond of SiF₃–F, attacked in water by H₃PO₄, with 3 further water molecules", "context": "The molecule can be a dissolved product of etching. The etchant is met in hot phosphoric acid. Clusters and etchants are crossed systematically, so this needn't be a workable etch, and one step's rate isn't a film's etch rate.", "cluster_smiles": "F[Si:1](F)(F)[F:2]", "etchant_smiles": "[OH:3]P(O)(O)=O", "numbered_atoms": "1 is the centre, 2 leaves it, and 3 or an atom like it attacks. Protons on N, O, S and halogens are free to move, so the names are of the starting forms.", "total_charge": 0, "method": {"search": "A learned potential (OrbMol-v2), with a correction for the solvent that we fitted to DFT, searched at random for the complexes, intermediates and saddles, with protons passing directly or by way of the other molecules. It kept only paths on which the named etchant breaks the named bond, though a water may bind the centre too, and which leave the cluster's other bonds whole. So an attack by another of the molecules, on another bond or on a capping group may be faster. Most of that search ran on a quicker network that we taught to copy the potential, which then refined the lowest. All structures are closed shells, so no path by way of radicals, or of the solid's own electrons and holes, was searched.", "structures_and_vibrations": "B3LYP-D4 in PySCF, in a C-PCM continuum of water with SMD's radii (but at least 2 Å for metals), then converged the lowest candidates, followed each saddle downhill to both its ends by relaxations in short steps, and gave the vibrations, by differences of its forces. Its basis is def2-SVP on H to F, and def2-TZVP on heavier atoms without the main groups' f functions, with diffuse functions on N, chalcogens and halogens. Every structure, vibration and energy here is from DFT or beyond. ", "energies": "Final energies are single points by PySCF, in the def2-TZVPD basis with density fitting, in SMD's continuum of water at 25 °C, with SMD18's radii for Br and I and at least 2 Å for each metal. Elements past Kr have def2's scalar-relativistic core potentials, and there is no other relativity, no spin–orbit coupling and no counterpoise correction. The second continuum is C-PCM, with 1.2 times the van der Waals radii (1.32 Å for H, and at least 2.4 Å for metals) and no surface tensions. The values in a vacuum are on the same structures. There most ions with two or more negative charges don't bind their last electrons, which only the basis holds in. CCSD(T) is a composite estimate of its basis limit in a vacuum, with ωB97M-V's solvation energy added: Hartree–Fock in quadruple zeta, MP2's correlation extrapolated from triple and quadruple zeta (both by PySCF), and Psi4's DLPNO-CCSD(T) less its local MP2 in triple zeta, with its normal cut-offs, but for a tight one on pairs and looser ones on triples. The bases are jun-cc-pV(n+d)Z for H, B to F and Al to Cl, cc-pwCVnZ for the d block, and aug-cc-pwCVnZ less its highest diffuse shell for the heavier p block, with core potentials from Cu on. The d block's outer cores and the heavier p block's d shells are correlated, and other cores are frozen. On 14 small reactions of ours, the local approximation was 0.014 eV (0.6% of their mean size) from canonical CCSD(T) on average, and at most 0.04 eV (3%), and bound every complex a little too weakly.", "charges_and_bond_orders": "Charges, Wiberg's bond orders (both in intrinsic atomic orbitals) and frontier levels are ωB97M-V's in SMD. Atoms are numbered by their lines in that point's own structure, and angles are in degrees.", "free_energies": "A free energy adds to each method's energy the zero-point and thermal terms of a rigid rotor and harmonic oscillator, with Grimme's free-rotor entropy for soft modes, at 1 mol/L. Each state is the lowest arrangement that was found for it, with no symmetry number or entropy of conformers, so values are for one bond. Changes of conformer and of hydrogen bonds, the moves of protons away from an intermediate's centre or within the reactants' and products' complexes, and a metal's uptake of water are all taken to be fast.", "barriers_and_rates": "The barrier is the largest rise in free energy along the path, from the separate reactants, their complex, or any intermediate that is reached before that rise's top. B3LYP-D4, with estimated thermal terms, judges which minima off the path are so reached. But where such a minimum seemed deep enough to raise the barrier, and its way in lay within about 30 kJ/mol of that top, ωB97M-V at 25 °C settles it for all methods. Every method's barrier is along the path that is lowest by ωB97M-V, which needn't be its own lowest. Rates are Eyring's, with no tunnelling or recrossing. The continuum is that of pure water at 25 °C at every temperature, which is a rough stand-in for a hot or concentrated bath, and its own entropy is counted in the energy. Bringing molecules together costs a gas's entropy here, so a barrier from the separate reactants probably grows too fast with temperature, by roughly 15 kJ/mol in 100 K, and these rates give no reliable activation energy."}, "known_errors": "These calculations missed their check against measurements, in every method. On 31 measured rates of molecules in water, ωB97M-V's barriers are 13 kJ/mol (17%) off on average, which is over a hundredfold in rate. It orders 49 of 53 clearly different pairs of molecules' rates rightly, but its differences are about as far off as the measured ones are large. Against 19 etch rates of Si, Ge and their compounds, each taken as one site's barrier, it's 27 kJ/mol (30%) off, and orders only 16 of 21 clear pairs rightly, so it doesn't predict selectivities. Its 22 activation energies are 30 kJ/mol (51%) too low on average. No molecule tested an oxidation, fluoride's attack on Si, or any bond of Si or Ge but Si–O, and nothing tested HfO₂, ZrO₂, a low-k film or any III–V compound but AlN. In our own tests, three new searches in place of the one, with an earlier and less thorough way of following them up, moved 102 barriers by 4 kJ/mol (6%) on average, 13 of them by over 10, and by at most 26. Converging and vibrating the structures again in a triple-zeta basis on every atom moved 21 smaller cases' barriers by 1.2 kJ/mol (1.4%) on average, and by at most 4. The forces leave out the grid's response. Adding it, on a finer grid, moved 34 structures' free energies by 0.3 kJ/mol on average (0.4% of a typical barrier), and by at most 3.", "separate_reactants": {"about": "The zero of every level is the cluster alone at 1 mol/L, and the etchant together with its waters at 1 mol/L, each in the continuum.", "cluster": {"centre": "Si2", "centre's_charge": 2.23, "centre's_neighbours": [{"atoms": "Si2–F5", "group": "F, which leaves", "length_ang": 1.571, "bond_order": 0.68, "charge": -0.56, "hydrogen_bonds_accepted": 0}, {"atoms": "Si2–F1", "group": "F", "length_ang": 1.571, "bond_order": 0.68, "charge": -0.56, "hydrogen_bonds_accepted": 0, "angle_from_the_leaving_atom": 109}, {"atoms": "Si2–F3", "group": "F", "length_ang": 1.572, "bond_order": 0.68, "charge": -0.56, "hydrogen_bonds_accepted": 0, "angle_from_the_leaving_atom": 109}, {"atoms": "Si2–F4", "group": "F", "length_ang": 1.571, "bond_order": 0.68, "charge": -0.56, "hydrogen_bonds_accepted": 0, "angle_from_the_leaving_atom": 109}], "highest_filled_eV": -15.224, "lowest_empty_eV": 0.583}, "etchant_with_its_waters": {"molecules": "H₃PO₄ + 3 H₂O", "highest_filled_eV": -11.023, "imaginary_modes_counted_as_real_per_cm": ["14i"]}}, "mechanism": "associative: the centre takes a new group, and the bond breaks afterwards", "lowest_path_found": [{"point": "the reactants' complex", "molecules": "SiF₄ + H₃PO₄ + 3 H₂O", "free_energy_at_25_C_kJ_per_mol": {"ωB97M-V": 29.6, "PBE0-D3(BJ)": 31.6, "r²SCAN-D4": 26.2, "LC-ωPBE-D3(BJ)": 33.7, "ωB97M-V in C-PCM": 36.7}, "energy_without_thermal_terms_by_ωB97M-V_kJ_per_mol": -27.7, "centre": "Si2", "centre's_charge": 2.18, "centre's_neighbours": [{"atoms": "Si2–F5", "group": "F, which leaves", "length_ang": 1.574, "bond_order": 0.68, "charge": -0.56, "hydrogen_bonds_accepted": 0}, {"atoms": "Si2–F1", "group": "F", "length_ang": 1.573, "bond_order": 0.68, "charge": -0.56, "hydrogen_bonds_accepted": 0, "angle_from_the_leaving_atom": 114}, {"atoms": "Si2–F3", "group": "F", "length_ang": 1.573, "bond_order": 0.67, "charge": -0.56, "hydrogen_bonds_accepted": 0, "angle_from_the_leaving_atom": 113}, {"atoms": "Si2–F4", "group": "F", "length_ang": 1.585, "bond_order": 0.66, "charge": -0.57, "hydrogen_bonds_accepted": 0, "angle_from_the_leaving_atom": 105}]}, {"point": "saddle 1", "what": "Between the two ends of its descents, Si2–O8 forms and H15 moves from O8 to O13.", "unstable_mode_per_cm": "91i", "that_mode_mostly_changes": ["Si2–O8"], "free_energy_at_25_C_kJ_per_mol": {"ωB97M-V": 36.9, "PBE0-D3(BJ)": 39.3, "r²SCAN-D4": 32.8, "LC-ωPBE-D3(BJ)": 39.6, "ωB97M-V in C-PCM": 46.0}, "energy_without_thermal_terms_by_ωB97M-V_kJ_per_mol": -23.6, "centre": "Si2", "centre's_charge": 2.13, "centre's_neighbours": [{"atoms": "Si2–F5", "group": "F, which leaves", "length_ang": 1.586, "bond_order": 0.66, "charge": -0.57, "hydrogen_bonds_accepted": 0}, {"atoms": "Si2–F1", "group": "F", "length_ang": 1.589, "bond_order": 0.65, "charge": -0.57, "hydrogen_bonds_accepted": 0, "angle_from_the_leaving_atom": 118}, {"atoms": "Si2–F3", "group": "F", "length_ang": 1.613, "bond_order": 0.62, "charge": -0.59, "hydrogen_bonds_accepted": 0, "angle_from_the_leaving_atom": 99}, {"atoms": "Si2–F4", "group": "F", "length_ang": 1.588, "bond_order": 0.65, "charge": -0.57, "hydrogen_bonds_accepted": 0, "angle_from_the_leaving_atom": 117}, {"atoms": "Si2–O8", "group": "OH(P)", "length_ang": 2.214, "bond_order": 0.24, "charge": -0.83, "hydrogen_bonds_accepted": 0, "angle_from_the_leaving_atom": 82}], "other_changing_bonds": [{"atoms": "O8–H15", "length_ang": 1.037, "bond_order": 0.63}, {"atoms": "O13–H15", "length_ang": 1.512, "bond_order": 0.19}]}, {"point": "intermediate 1", "what": "an adduct", "molecules": "SiH₂PO₄F₄⁻ + H₃O⁺ + 2 H₂O", "free_energy_at_25_C_kJ_per_mol": {"ωB97M-V": -8.4, "PBE0-D3(BJ)": -10.7, "r²SCAN-D4": -16.1, "LC-ωPBE-D3(BJ)": -12.6, "ωB97M-V in C-PCM": 0.0}, "energy_without_thermal_terms_by_ωB97M-V_kJ_per_mol": -70.5, "centre": "Si2", "centre's_charge": 2.07, "centre's_neighbours": [{"atoms": "Si2–F5", "group": "F, which leaves", "length_ang": 1.689, "bond_order": 0.53, "charge": -0.63, "hydrogen_bonds_accepted": 0}, {"atoms": "Si2–F1", "group": "F", "length_ang": 1.624, "bond_order": 0.61, "charge": -0.59, "hydrogen_bonds_accepted": 0, "angle_from_the_leaving_atom": 90}, {"atoms": "Si2–F3", "group": "F", "length_ang": 1.622, "bond_order": 0.62, "charge": -0.59, "hydrogen_bonds_accepted": 0, "angle_from_the_leaving_atom": 90}, {"atoms": "Si2–F4", "group": "F", "length_ang": 1.694, "bond_order": 0.51, "charge": -0.61, "hydrogen_bonds_accepted": 1, "angle_from_the_leaving_atom": 180}, {"atoms": "Si2–O9", "group": "O(P)", "length_ang": 1.682, "bond_order": 0.61, "charge": -0.98, "hydrogen_bonds_accepted": 0, "angle_from_the_leaving_atom": 91}]}, {"point": "saddle 2", "what": "Between the two ends of its descents, Si2–O13 forms.", "unstable_mode_per_cm": "72i", "that_mode_mostly_changes": ["Si2–O13"], "free_energy_at_25_C_kJ_per_mol": {"ωB97M-V": 7.0, "PBE0-D3(BJ)": 9.3, "r²SCAN-D4": 1.6, "LC-ωPBE-D3(BJ)": 5.0, "ωB97M-V in C-PCM": 12.5}, "energy_without_thermal_terms_by_ωB97M-V_kJ_per_mol": -55.2, "centre": "Si2", "centre's_charge": 2.05, "centre's_neighbours": [{"atoms": "Si2–F5", "group": "F, which leaves", "length_ang": 1.68, "bond_order": 0.53, "charge": -0.62, "hydrogen_bonds_accepted": 0}, {"atoms": "Si2–F1", "group": "F", "length_ang": 1.636, "bond_order": 0.6, "charge": -0.6, "hydrogen_bonds_accepted": 0, "angle_from_the_leaving_atom": 89}, {"atoms": "Si2–F3", "group": "F", "length_ang": 1.618, "bond_order": 0.6, "charge": -0.6, "hydrogen_bonds_accepted": 0, "angle_from_the_leaving_atom": 96}, {"atoms": "Si2–F4", "group": "F", "length_ang": 1.683, "bond_order": 0.52, "charge": -0.6, "hydrogen_bonds_accepted": 1, "angle_from_the_leaving_atom": 168}, {"atoms": "Si2–O9", "group": "O(P)", "length_ang": 1.709, "bond_order": 0.59, "charge": -0.97, "hydrogen_bonds_accepted": 0, "angle_from_the_leaving_atom": 90}, {"atoms": "Si2–O13", "group": "OH₂", "length_ang": 2.975, "bond_order": 0.05, "charge": -0.71, "hydrogen_bonds_accepted": 1, "angle_from_the_leaving_atom": 79}]}, {"point": "intermediate 2", "what": "an adduct", "molecules": "SiH₅PO₅F₄ + 2 H₂O", "free_energy_at_25_C_kJ_per_mol": {"ωB97M-V": -20.9, "PBE0-D3(BJ)": -12.9, "r²SCAN-D4": -21.7, "LC-ωPBE-D3(BJ)": -21.6, "ωB97M-V in C-PCM": -17.5}, "energy_without_thermal_terms_by_ωB97M-V_kJ_per_mol": -89.8, "centre": "Si2", "centre's_charge": 1.99, "centre's_neighbours": [{"atoms": "Si2–F5", "group": "F, which leaves", "length_ang": 1.713, "bond_order": 0.49, "charge": -0.61, "hydrogen_bonds_accepted": 1}, {"atoms": "Si2–F1", "group": "F", "length_ang": 1.664, "bond_order": 0.55, "charge": -0.63, "hydrogen_bonds_accepted": 0, "angle_from_the_leaving_atom": 90}, {"atoms": "Si2–F3", "group": "F", "length_ang": 1.664, "bond_order": 0.54, "charge": -0.64, "hydrogen_bonds_accepted": 0, "angle_from_the_leaving_atom": 175}, {"atoms": "Si2–F4", "group": "F", "length_ang": 1.683, "bond_order": 0.52, "charge": -0.6, "hydrogen_bonds_accepted": 1, "angle_from_the_leaving_atom": 91}, {"atoms": "Si2–O10", "group": "O(P)", "length_ang": 1.797, "bond_order": 0.47, "charge": -0.96, "hydrogen_bonds_accepted": 0, "angle_from_the_leaving_atom": 89}, {"atoms": "Si2–O12", "group": "OH₂", "length_ang": 1.901, "bond_order": 0.39, "charge": -0.68, "hydrogen_bonds_accepted": 0, "angle_from_the_leaving_atom": 88}], "imaginary_modes_counted_as_real_per_cm": ["18i"]}, {"point": "saddle 3", "what": "Between the two ends of its descents, Si2–F5 breaks and H14 moves from O6 to F5.", "unstable_mode_per_cm": "49i", "that_mode_mostly_changes": ["Si2–F5"], "free_energy_at_25_C_kJ_per_mol": {"ωB97M-V": 36.1, "PBE0-D3(BJ)": 40.4, "r²SCAN-D4": 33.6, "LC-ωPBE-D3(BJ)": 33.4, "ωB97M-V in C-PCM": 38.3}, "energy_without_thermal_terms_by_ωB97M-V_kJ_per_mol": -23.9, "centre": "Si2", "centre's_charge": 2.02, "centre's_neighbours": [{"atoms": "Si2–F5", "group": "FH, which leaves", "length_ang": 2.435, "bond_order": 0.13, "charge": -0.53, "hydrogen_bonds_accepted": 0}, {"atoms": "Si2–F1", "group": "F", "length_ang": 1.646, "bond_order": 0.57, "charge": -0.61, "hydrogen_bonds_accepted": 0, "angle_from_the_leaving_atom": 80}, {"atoms": "Si2–F3", "group": "F", "length_ang": 1.647, "bond_order": 0.58, "charge": -0.61, "hydrogen_bonds_accepted": 0, "angle_from_the_leaving_atom": 80}, {"atoms": "Si2–F4", "group": "F", "length_ang": 1.624, "bond_order": 0.59, "charge": -0.61, "hydrogen_bonds_accepted": 0, "angle_from_the_leaving_atom": 179}, {"atoms": "Si2–O10", "group": "O(P)", "length_ang": 1.73, "bond_order": 0.55, "charge": -0.97, "hydrogen_bonds_accepted": 0, "angle_from_the_leaving_atom": 84}, {"atoms": "Si2–O12", "group": "OH₂", "length_ang": 1.774, "bond_order": 0.5, "charge": -0.71, "hydrogen_bonds_accepted": 0, "angle_from_the_leaving_atom": 81}], "other_changing_bonds": [{"atoms": "F5–H14", "length_ang": 1.018, "bond_order": 0.54}, {"atoms": "O6–H14", "length_ang": 1.397, "bond_order": 0.26}]}, {"point": "the products' complex", "molecules": "SiH₃PO₅F₃⁻ + HF + H₃O⁺ + H₂O", "free_energy_at_25_C_kJ_per_mol": {"ωB97M-V": 17.4, "PBE0-D3(BJ)": 13.0, "r²SCAN-D4": 10.9, "LC-ωPBE-D3(BJ)": 10.3, "ωB97M-V in C-PCM": 25.7}, "energy_without_thermal_terms_by_ωB97M-V_kJ_per_mol": -47.6, "centre": "Si2", "centre's_charge": 2.04, "centre's_neighbours": [{"atoms": "Si2–F5", "group": "FH, which leaves", "length_ang": 4.689, "bond_order": 0, "charge": -0.55, "hydrogen_bonds_accepted": 1}, {"atoms": "Si2–F1", "group": "F", "length_ang": 1.681, "bond_order": 0.54, "charge": -0.64, "hydrogen_bonds_accepted": 0}, {"atoms": "Si2–F3", "group": "F", "length_ang": 1.626, "bond_order": 0.6, "charge": -0.6, "hydrogen_bonds_accepted": 0}, {"atoms": "Si2–F4", "group": "F", "length_ang": 1.632, "bond_order": 0.6, "charge": -0.6, "hydrogen_bonds_accepted": 0}, {"atoms": "Si2–O6", "group": "O(P)", "length_ang": 1.772, "bond_order": 0.5, "charge": -0.98, "hydrogen_bonds_accepted": 0}, {"atoms": "Si2–O11", "group": "OH", "length_ang": 1.673, "bond_order": 0.67, "charge": -0.85, "hydrogen_bonds_accepted": 1}]}], "barrier": {"at_25_C_kJ_per_mol": {"ωB97M-V": 57.0, "PBE0-D3(BJ)": 53.2, "r²SCAN-D4": 55.3, "LC-ωPBE-D3(BJ)": 55.1, "ωB97M-V in C-PCM": 55.7}, "range_over_the_methods_kJ_per_mol": 3.8, "that_range_as_percent_of_ωB97M-V's_barrier": 7, "by_ωB97M-V_it_runs": "from intermediate 2 to saddle 3", "its_parts_by_ωB97M-V_kJ_per_mol": {"energy_in_a_vacuum": 79.1, "the_continuum": -13.2, "zero_point_energy": -6.4, "thermal_enthalpy": 0.8, "minus_T_times_entropy": -3.3}, "the_same_rise_by_the_structures'_B3LYP-D4_kJ_per_mol": 47.1}, "rates": [{"celsius": 25, "barrier_by_ωB97M-V_kJ_per_mol": 57.0, "log10_of_the_rate_per_second_with_1_mol_per_L_of_etchant": {"ωB97M-V": 2.8, "PBE0-D3(BJ)": 3.5, "r²SCAN-D4": 3.1, "LC-ωPBE-D3(BJ)": 3.1, "ωB97M-V in C-PCM": 3.0}}, {"celsius": 80, "barrier_by_ωB97M-V_kJ_per_mol": 56.8, "log10_of_the_rate_per_second_with_1_mol_per_L_of_etchant": {"ωB97M-V": 4.5, "PBE0-D3(BJ)": 5.0, "r²SCAN-D4": 4.7, "LC-ωPBE-D3(BJ)": 4.8, "ωB97M-V in C-PCM": 4.5}}, {"celsius": 160, "barrier_by_ωB97M-V_kJ_per_mol": 62.9, "log10_of_the_rate_per_second_with_1_mol_per_L_of_etchant": {"ωB97M-V": 5.4, "PBE0-D3(BJ)": 4.9, "r²SCAN-D4": 5.7, "LC-ωPBE-D3(BJ)": 5.0, "ωB97M-V in C-PCM": 4.3}}], "another_path": {"mechanism": "associative: the centre takes a new group, and the bond breaks afterwards", "points": ["the reactants' complex", "saddle 1", "intermediate 1", {"point": "saddle 4", "what": "Between the two ends of its descents, Si2–F5 breaks and H17 moves from O11 to F5.", "unstable_mode_per_cm": "156i", "that_mode_mostly_changes": ["Si2–F5", "O11–H17"], "free_energy_at_25_C_kJ_per_mol": {"ωB97M-V": 45.1, "PBE0-D3(BJ)": 42.6, "r²SCAN-D4": 38.9, "LC-ωPBE-D3(BJ)": 43.3, "ωB97M-V in C-PCM": 51.7}, "energy_without_thermal_terms_by_ωB97M-V_kJ_per_mol": -11.8, "centre": "Si2", "centre's_charge": 2.12, "centre's_neighbours": [{"atoms": "Si2–F5", "group": "FH, which leaves", "length_ang": 2.39, "bond_order": 0.15, "charge": -0.58, "hydrogen_bonds_accepted": 0}, {"atoms": "Si2–F1", "group": "F", "length_ang": 1.582, "bond_order": 0.67, "charge": -0.56, "hydrogen_bonds_accepted": 0, "angle_from_the_leaving_atom": 76}, {"atoms": "Si2–F3", "group": "F", "length_ang": 1.584, "bond_order": 0.66, "charge": -0.56, "hydrogen_bonds_accepted": 0, "angle_from_the_leaving_atom": 77}, {"atoms": "Si2–F4", "group": "F", "length_ang": 1.605, "bond_order": 0.63, "charge": -0.59, "hydrogen_bonds_accepted": 0, "angle_from_the_leaving_atom": 176}, {"atoms": "Si2–O8", "group": "O(P)", "length_ang": 1.611, "bond_order": 0.72, "charge": -0.98, "hydrogen_bonds_accepted": 0, "angle_from_the_leaving_atom": 79}], "other_changing_bonds": [{"atoms": "F5–H17", "length_ang": 1.092, "bond_order": 0.46}, {"atoms": "O11–H17", "length_ang": 1.267, "bond_order": 0.37}]}, "the products' complex"], "barrier_at_25_C_kJ_per_mol": {"ωB97M-V": 66.0, "PBE0-D3(BJ)": 55.5, "r²SCAN-D4": 60.6, "LC-ωPBE-D3(BJ)": 64.9, "ωB97M-V in C-PCM": 69.1}}, "other_minima": [{"point": "intermediate 3", "what": "an adduct", "molecules": "SiHOF₄⁻ + H₃PO₄ + H₃O⁺ + H₂O", "free_energy_at_25_C_kJ_per_mol": {"ωB97M-V": 7.0, "PBE0-D3(BJ)": 4.6, "r²SCAN-D4": -0.5, "LC-ωPBE-D3(BJ)": 5.3, "ωB97M-V in C-PCM": 17.2}, "energy_without_thermal_terms_by_ωB97M-V_kJ_per_mol": -63.3, "centre": "Si2", "centre's_charge": 2.06, "centre's_neighbours": [{"atoms": "Si2–F5", "group": "F, which leaves", "length_ang": 1.648, "bond_order": 0.57, "charge": -0.58, "hydrogen_bonds_accepted": 1}, {"atoms": "Si2–F1", "group": "F", "length_ang": 1.696, "bond_order": 0.5, "charge": -0.61, "hydrogen_bonds_accepted": 1, "angle_from_the_leaving_atom": 89}, {"atoms": "Si2–F3", "group": "F", "length_ang": 1.679, "bond_order": 0.54, "charge": -0.64, "hydrogen_bonds_accepted": 0, "angle_from_the_leaving_atom": 90}, {"atoms": "Si2–F4", "group": "F", "length_ang": 1.628, "bond_order": 0.61, "charge": -0.6, "hydrogen_bonds_accepted": 0, "angle_from_the_leaving_atom": 117}, {"atoms": "Si2–O12", "group": "OH", "length_ang": 1.67, "bond_order": 0.68, "charge": -0.86, "hydrogen_bonds_accepted": 1, "angle_from_the_leaving_atom": 120}]}], "net_reaction": {"about": "That bond's reaction with the neutral reagent, between separate molecules in the continuum with no explicit water, each at 1 mol/L but for water, which is pure. Against eight measured equilibria, ωB97M-V's net reactions are 28 kJ/mol (109%) too favourable for the four in which HF replaces a borate's OH, and 6 (47%) off on average for the rest. Against the NBS tables (Wagman et al., J. Phys. Chem. Ref. Data 11, Suppl. 2, 1982), ωB97M-V in SMD hydrates a lone HF 14 kJ/mol (43%) too weakly, and a water 4 kJ/mol (16%) too strongly, which by itself makes the side with HF too high.", "smiles": "F[Si](F)(F)F + O=P(O)(O)O >> F + O=P(O)(O)O[Si](F)(F)F", "free_energy_at_25_C_kJ_per_mol": {"ωB97M-V": 36.2, "PBE0-D3(BJ)": 34.7, "r²SCAN-D4": 39.6, "LC-ωPBE-D3(BJ)": 32.5, "CCSD(T)": 36.9, "ωB97M-V in C-PCM": 34.5}, "energy_without_thermal_terms_by_ωB97M-V_kJ_per_mol": 29.7}, "other_saddles_or_held_points": {"about": "These are the structures' own B3LYP-D4 energies, with no thermal terms, above the reactants' complex. None is on the paths above.", "list": [{"between": ["intermediate 3", "intermediate 2"], "is_a_saddle": true, "energy_kJ_per_mol": -15.5, "changing_bonds_ang": ["Si–O 3.02", "O–H 1.48", "O–H 1.05"]}, {"between": ["intermediate 2", "an adduct"], "is_a_saddle": true, "energy_kJ_per_mol": -14.8, "changing_bonds_ang": ["O–H 1.19", "O–H 1.22"]}, {"between": ["intermediate 2", "an adduct"], "is_a_saddle": true, "energy_kJ_per_mol": -14.2, "changing_bonds_ang": ["O–H 1.23", "O–H 1.06", "O–H 1.19", "O–H 1.43"]}, {"between": ["an adduct", "an adduct"], "is_a_saddle": true, "energy_kJ_per_mol": -13.2, "changing_bonds_ang": ["Si–O 2.95"]}, {"between": ["intermediate 3", "an adduct"], "is_a_saddle": true, "energy_kJ_per_mol": -11.0, "changing_bonds_ang": ["Si–O 2.95", "O–H 1.34", "O–H 1.10"]}, {"between": ["intermediate 1", "an adduct"], "is_a_saddle": true, "energy_kJ_per_mol": 2.5, "changing_bonds_ang": ["O–H 1.16", "O–H 1.27"]}, {"between": ["the products' complex", "an adduct"], "is_a_saddle": true, "energy_kJ_per_mol": 16.0, "changing_bonds_ang": ["Si–F 2.41", "F–H 1.02", "O–H 1.41"]}, {"between": ["the reactants' complex", "an adduct"], "is_a_saddle": true, "energy_kJ_per_mol": 16.5, "changing_bonds_ang": ["Si–O 3.11"]}]}, "starts_in_the_search": 8626, "series": ["Si–F, with OH or F on the centre, in which what changes is the number of F groups on the centre", "SiF₃–F with each etchant"], "structures_ang": {"the separate cluster": ["F 1.535 -0.310 -0.124", "Si 0.000 0.000 0.000", "F -0.538 0.541 -1.374", "F -0.227 1.084 1.115", "F -0.770 -1.315 0.383"], "the reactants' complex": ["F 2.946 1.102 -1.269", "Si 2.856 -0.448 -1.021", "F 2.105 -0.831 0.308", "F 4.353 -0.922 -0.804", "F 2.344 -1.258 -2.269", "O 0.043 2.835 -1.773", "P -0.287 1.694 -0.897", "O 0.306 1.926 0.546", "O -1.841 1.485 -0.763", "O 0.314 0.333 -1.425", "O -1.081 -1.790 -1.132", "O -2.430 -0.492 0.866", "O -0.232 0.088 2.397", "H -1.665 -1.535 -0.380", "H 0.133 1.218 1.235", "H -2.144 0.752 -0.138", "H -0.250 -0.521 -1.312", "H -0.537 -2.523 -0.803", "H -1.757 -0.361 1.576", "H -3.292 -0.576 1.300", "H 0.424 -0.626 2.464", "H -0.308 0.452 3.294"], "saddle 1": ["F 0.244 1.608 2.368", "Si -0.895 2.376 1.570", "F -1.431 3.320 2.762", "F -2.239 1.592 1.255", "F -0.450 3.499 0.542", "O -1.598 1.788 -1.927", "P -0.811 0.660 -1.404", "O -0.100 1.049 -0.014", "O -1.649 -0.625 -1.108", "O 0.353 0.270 -2.382", "O 1.857 -1.796 -1.708", "O -1.099 -1.949 1.010", "O 1.428 -0.813 0.804", "H 1.477 -2.672 -1.888", "H 0.571 0.346 0.350", "H -1.448 -1.153 -0.247", "H 0.901 -0.543 -2.153", "H 2.728 -1.797 -2.136", "H -0.179 -1.658 1.193", "H -1.622 -1.652 1.771", "H 1.766 -1.242 -0.018", "H 2.196 -0.607 1.359"], "intermediate 1": ["F -2.241 -1.252 1.377", "Si -1.910 0.331 1.232", "F -3.045 1.435 1.587", "F -2.455 0.296 -0.372", "F -1.359 0.370 2.828", "O 1.257 1.412 2.513", "P 1.088 0.728 1.104", "O 1.386 -0.786 1.360", "O -0.407 0.831 0.664", "O 1.970 1.394 0.113", "O 1.122 1.332 -2.326", "O -0.539 -0.453 -2.215", "O 0.709 -2.334 -0.634", "H 0.570 1.152 3.159", "H 1.163 -1.415 0.597", "H -1.281 -0.156 -1.645", "H 0.697 2.178 -2.553", "H 1.491 1.419 -1.381", "H 0.336 0.530 -2.291", "H -0.105 -1.182 -1.704", "H 1.451 -2.791 -1.064", "H 0.103 -3.040 -0.349"], "saddle 2": ["F -2.466 -1.710 1.339", "Si -1.621 -0.366 0.946", "F -2.611 0.904 1.112", "F -1.996 -0.662 -0.668", "F -1.023 -0.328 2.516", "O 1.141 1.386 2.276", "P 1.287 0.592 0.916", "O 2.008 -0.759 1.226", "O -0.126 0.239 0.378", "O 2.049 1.450 -0.032", "O 1.031 2.104 -2.241", "O -0.552 0.252 -2.816", "O 0.301 -2.636 0.870", "H 0.536 0.953 2.910", "H 1.419 -1.584 1.109", "H -1.075 -0.044 -2.039", "H 0.333 1.348 -2.484", "H 0.544 2.940 -2.130", "H 1.458 1.861 -1.324", "H -1.201 0.499 -3.494", "H 0.397 -3.153 0.054", "H 0.169 -3.287 1.578"], "intermediate 2": ["F 0.798 -1.403 2.890", "Si 0.278 -1.006 1.359", "F 0.653 -2.514 0.764", "F -1.329 -1.419 1.639", "F -0.021 0.600 1.878", "O -1.020 1.831 -0.176", "P -0.712 0.621 -1.126", "O -2.009 0.187 -1.832", "O 0.223 1.087 -2.271", "O -0.075 -0.499 -0.328", "O -3.402 -1.175 -0.217", "O 2.064 -0.470 0.989", "O 2.597 1.073 -1.166", "H -0.711 1.654 0.749", "H -2.655 -0.350 -1.209", "H 2.559 -0.115 1.747", "H -4.145 -0.684 0.169", "H -2.772 -1.320 0.521", "H 2.257 0.112 0.199", "H 1.187 1.164 -1.966", "H 3.304 0.674 -1.701", "H 2.930 1.952 -0.914"], "saddle 3": ["F -0.414 -1.309 2.458", "Si -0.750 -1.155 0.854", "F -2.357 -1.378 1.136", "F -0.338 -2.643 0.348", "F -1.359 1.065 1.649", "O -2.085 1.822 -0.510", "P -1.694 0.720 -1.448", "O -2.977 0.290 -2.248", "O -0.653 1.124 -2.543", "O -1.098 -0.492 -0.706", "O 2.693 -0.404 2.452", "O 0.830 -0.362 0.711", "O 1.750 0.672 -1.557", "H -1.707 1.498 0.796", "H -2.841 -0.362 -2.960", "H 1.550 -0.397 1.441", "H 2.890 -1.304 2.760", "H 2.461 0.089 3.256", "H 1.190 0.007 -0.148", "H 0.305 1.013 -2.252", "H 2.292 0.053 -2.076", "H 2.311 1.453 -1.412"], "the products' complex": ["F -3.782 -0.176 0.942", "Si -2.189 0.326 0.747", "F -2.682 1.820 0.335", "F -1.900 0.054 2.330", "F 1.541 -2.487 0.350", "O -0.513 0.855 0.523", "P 0.838 0.783 1.244", "O 0.888 1.824 2.432", "O 1.890 1.410 0.273", "O 1.194 -0.588 1.746", "O -1.926 -0.835 -0.429", "O 0.207 -1.495 -1.633", "O 1.467 0.720 -2.244", "H 1.397 -1.664 0.975", "H 0.525 1.506 3.278", "H 1.769 1.184 -0.698", "H 0.768 -1.947 -0.935", "H -2.689 -1.394 -0.646", "H -0.666 -1.207 -1.162", "H 0.907 1.359 -2.717", "H 0.697 -0.655 -1.915", "H 2.260 0.606 -2.796"], "saddle 4": ["F 1.493 -1.701 2.959", "Si 1.558 -1.462 1.396", "F 1.059 -2.685 0.523", "F 3.140 -1.517 1.131", "F -0.787 -1.517 1.857", "O 1.458 0.881 -1.429", "P 1.591 1.290 0.074", "O 1.111 0.000 0.886", "O 0.524 2.372 0.428", "O 2.948 1.740 0.422", "O -1.986 -0.780 -0.035", "O -2.039 1.942 0.104", "O -0.228 -0.992 -2.110", "H 0.780 0.177 -1.691", "H -1.399 -0.922 -0.821", "H -0.455 2.179 0.270", "H -1.349 -1.172 0.988", "H -2.402 2.367 -0.691", "H -2.543 2.314 0.848", "H -2.086 0.204 0.027", "H -0.612 -0.867 -2.993", "H 0.223 -1.853 -2.143"], "intermediate 3": ["F -1.304 1.450 0.472", "Si -1.001 2.173 -1.032", "F -0.724 2.874 -2.532", "F -1.938 3.431 -0.598", "F -1.743 0.899 -1.769", "O 1.985 0.615 0.895", "P 1.849 -0.926 0.739", "O 1.419 -1.362 -0.625", "O 0.927 -1.489 1.878", "O 3.293 -1.403 1.148", "O -1.007 -1.669 -1.150", "O 0.634 2.113 -0.695", "O -1.627 -1.099 1.287", "H 3.418 -2.367 1.202", "H 0.027 -1.561 -0.989", "H -0.062 -1.384 1.729", "H -1.398 -1.594 -0.214", "H -1.306 -0.849 -1.605", "H 1.427 1.195 0.268", "H 1.214 2.458 -1.392", "H -1.699 -0.128 1.151", "H -2.382 -1.377 1.831"]}, "run_times": ["search by a learned potential (OrbMol-v2) plus a model of solvation, 3 runs (11 to 22 atoms): 78 to 942 s each on 16 vCPUs (AMD EPYC, Intel Xeon).", "convergence of saddles, with the descents to their ends, by B3LYP-D4 in C-PCM water, in PySCF, 13 runs (22 atoms): 237 to 665 s each on 8 vCPUs (AMD EPYC, Intel Xeon).", "relaxation of the lowest candidates by B3LYP-D4 in C-PCM water, in PySCF, 5 runs (22 atoms): 259 to 812 s each on 8 vCPUs (AMD EPYC).", "vibrations by B3LYP-D4 in C-PCM water, in PySCF, 11 runs (11 to 22 atoms): 85 to 1,184 s each on 16 vCPUs (AMD EPYC, Intel Xeon).", "def2-TZVPD single points in PySCF, in four functionals in SMD water, and in ωB97M-V also in C-PCM and a vacuum, 19 runs (2 to 22 atoms): 11 to 1,194 s each on 4 vCPUs (AMD EPYC, Intel Xeon).", "search by a learned potential (OrbMol-v2) plus a model of solvation, 3 runs (2 to 8 atoms): 11 to 161 s each on 4 vCPUs (AMD EPYC, Intel Xeon).", "relaxation of the lowest candidates by B3LYP-D4 in C-PCM water, in PySCF, 5 runs (2 to 17 atoms): 12 to 437 s each on 4 vCPUs (AMD EPYC, Intel Xeon).", "vibrations by B3LYP-D4 in C-PCM water, in PySCF, 3 runs (2 to 8 atoms): 7 to 79 s each on 4 vCPUs (AMD EPYC)."]}